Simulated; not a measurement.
{"formula": "C10H13NO4", "space_group": "P-1", "property": "orbital make-up of the electronic states", "method": {"name": "r²SCAN+rVV10, with Löwdin's projections of the states", "program": "our DFT code", "known_error": "In our tests on 61 crystals, our DFT code and VASP agreed within 0.05 eV on a centre and 1 point on a share nine times in ten, but another choice of orbitals often changes a share by 10 to 60% of itself, and typically moves a centre by 0.1 eV, or by 0.3 for an early metal's d and 0.7 for a metal's p."}, "notes": ["Our DFT code projects the states on free atoms' orbitals, made orthogonal by Löwdin's method, and our own script averages over energy, so counts and shares are approximate.", "A shell's centre is the mean energy of the middle 80% of its filled states, over all its element's atoms, and its marks are the means around their 10% and 90% points. Its count includes its share of the bonds, so a formally empty shell has one too.", "What a shell has below the lowest energy that is counted, as in the 2s bands of N, O and F, is left out, so its count can be short.", "Energies are from the valence-band top, and states are counted down to −12 eV. A shell may have gaps between its marks, so its centre is a mean and needn't be a level. Weight in a distant band can pull a mark far out, and the centre too.", "The shares of the highest filled and the lowest empty state are means over any states that are degenerate with them. Those within 0.3 eV can differ, since a flatter band nearby can outweigh that state.", "The rest of the states lies in shells that aren't named, such as most elements' outer s, or in no orbital, as between the atoms.", "The remaining notes are on the crystal's structure and ground state.", "In a crystal of molecules, the gap in r²SCAN+rVV10 was typically 35 to 45% narrower than by G₀W₀ in our tests."], "structure": {"cell": {"a": 5.78, "b": 6.262, "c": 13.714, "alpha": 86.83, "beta": 80.03, "gamma": 80.54}, "sites": [["C", "2i", -0.0115, 0.0604, 0.1467], ["C", "2i", -0.0062, 0.1023, 0.2525], ["C", "2i", 0.2156, 0.7521, 0.6969], ["C", "2i", 0.1846, 0.0123, 0.2939], ["C", "2i", 0.2116, 0.0569, 0.3969], ["C", "2i", 0.2413, 0.5502, 0.1798], ["C", "2i", 0.2376, 0.3245, 0.5072], ["C", "2i", 0.3343, 0.7641, 0.1468], ["C", "2i", 0.3795, 0.8589, 0.2401], ["C", "2i", 0.4376, 0.274, 0.9291], ["H", "2i", 0.0868, 0.5786, 0.2384], ["H", "2i", 0.083, 0.3, 0.562], ["H", "2i", 0.1469, 0.8771, 0.0293], ["H", "2i", 0.2177, 0.7494, 0.6177], ["H", "2i", 0.1876, 0.4838, 0.1167], ["H", "2i", 0.2244, 0.5874, 0.7286], ["H", "2i", 0.2558, 0.4948, 0.4992], ["H", "2i", 0.3755, 0.809, 0.7103], ["H", "2i", 0.3115, 0.4052, 0.9037], ["H", "2i", 0.3802, 0.4343, 0.2065], ["H", "2i", 0.3967, 0.2264, 0.5269], ["H", "2i", 0.3569, 0.1271, 0.9411], ["H", "2i", 0.4804, 0.3174, 0.999], ["O", "2i", 0.1628, 0.8278, 0.897], ["O", "2i", 0.2018, 0.2669, 0.4105], ["O", "2i", 0.244, 0.915, 0.459], ["O", "2i", 0.4341, 0.2003, 0.7289], ["N", "2i", 0.154, 0.9071, 0.1018]], "relaxed_in": "r²SCAN+rVV10", "starting_structure": "a measured one from the Crystallography Open Database"}, "values": {"filled_shells": {"C 2p": {"electrons_per_atom": 2.6, "centre_eV": -4.82, "lower_mark_eV": -8.7, "upper_mark_eV": -2.0}, "H 1s": {"electrons_per_atom": 0.7, "centre_eV": -4.68, "lower_mark_eV": -9.3, "upper_mark_eV": -2.5}, "O 2p": {"electrons_per_atom": 4.5, "centre_eV": -3.31, "lower_mark_eV": -7.0, "upper_mark_eV": -0.5}, "N 2p": {"electrons_per_atom": 3.8, "centre_eV": -5.09, "lower_mark_eV": -10.0, "upper_mark_eV": -0.4}}, "shares_within_0.3_eV_of_the_valence_band_top_percent": {"O 2p": 61, "C 2p": 25, "N 2p": 8, "H 1s": 2, "the rest": 4}, "shares_within_0.3_eV_of_the_conduction_band_bottom_percent": {"C 2p": 65, "O 2p": 22, "N 2p": 5, "H 1s": 4, "the rest": 4}, "shares_of_the_highest_filled_state_percent": {"O 2p": 62, "C 2p": 26, "N 2p": 5, "H 1s": 2, "the rest": 4}, "shares_of_the_lowest_empty_state_percent": {"C 2p": 64, "O 2p": 21, "H 1s": 5, "N 2p": 5, "the rest": 5}}, "ground_state": {"method": "r²SCAN+rVV10", "program": "our DFT code", "energy_above_hull_meV_per_atom": 187, "magnetic_order": "none"}, "notes_on_the_results": {"notes": ["The remaining notes are on the crystal's structure and ground state.", "Its volume ends 9% smaller than in the measured structure from which it began. The calculation leaves out thermal and zero-point expansion."]}, "run_times": {"this_property": ["Our DFT code, r²SCAN+rVV10 single point with density of states (56 atoms, 60 k-points, 360-point k-mesh for the density of states): 2.5 min on 16 vCPUs (Intel Xeon)."]}}